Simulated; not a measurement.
{"formula": "FrLi3Cl4", "space_group": "Cmcm", "property": "electric field gradients and quadrupole couplings", "method": {"name": "r²SCAN", "program": "dft", "known_error": "In our tests on 74 crystals, 83 quadrupole couplings of various elements lay typically 10% from the measured ones, and within 25% four times in five, though small ones can be far off."}, "notes": ["The gradients are for atoms at rest. Vzz is the tensor's principal value of largest size. A coupling is the size of eQVzz/h, for the isotope's tabulated quadrupole moment Q (Stone, IAEA, INDC(NDS)-0833, 2021). A site's number counts its element's sites in the structure's order.", "We haven't compared a gradient at Fr with measurement, so the known error doesn't cover it.", "The values leave out spin–orbit coupling.", "The remaining notes are on the crystal's structure and ground state.", "Nearly all the compounds of Fr from which the hull is built are copies of like elements' compounds, so a missing competing phase is likelier than usual.", "The gap of a halide in r²SCAN is typically 25 to 35% too narrow, by our tests."], "caution": "Some of these results are doubtful; see the notes after them.", "values": {"sites": {"Fr": {"Vzz_1e21_V_per_m2": 17.7, "asymmetry": 0.01}, "Li1": {"Vzz_1e21_V_per_m2": -0.069, "asymmetry": 0.08, "isotope": "7Li", "quadrupole_coupling_size_MHz": 0.067, "highest_NQR_line_MHz": 0.034}, "Li2": {"Vzz_1e21_V_per_m2": -0.047, "asymmetry": 0.33, "isotope": "7Li", "quadrupole_coupling_size_MHz": 0.045, "highest_NQR_line_MHz": 0.023}, "Li3": {"Vzz_1e21_V_per_m2": 0.028, "asymmetry": 0.51, "isotope": "7Li", "quadrupole_coupling_size_MHz": 0.027, "highest_NQR_line_MHz": 0.014}, "Cl1": {"Vzz_1e21_V_per_m2": 4.08, "asymmetry": 0.08, "Vzz_axis": "along b (towards a neighbouring Li)", "isotope": "35Cl", "quadrupole_coupling_size_MHz": 8.05, "highest_NQR_line_MHz": 4.03}, "Cl2": {"Vzz_1e21_V_per_m2": 2.32, "asymmetry": 1.0, "isotope": "35Cl", "quadrupole_coupling_size_MHz": 4.58, "highest_NQR_line_MHz": 2.64}, "Cl3": {"Vzz_1e21_V_per_m2": 1.22, "asymmetry": 0.85, "Vzz_axis": "along a", "isotope": "35Cl", "quadrupole_coupling_size_MHz": 2.41, "highest_NQR_line_MHz": 1.34}, "Cl4": {"Vzz_1e21_V_per_m2": 0.44, "asymmetry": 0.68, "Vzz_axis": "along b (towards a neighbouring Li)", "isotope": "35Cl", "quadrupole_coupling_size_MHz": 0.869, "highest_NQR_line_MHz": 0.467}}}, "structure": {"cell": {"a": 4.686, "b": 30.836, "c": 5.169}, "sites": [["Fr", "4c", 0, 0.1526, 0.25], ["Li", "4c", 0, 0.0319, 0.25], ["Li", "4c", 0, 0.2739, 0.25], ["Li", "4c", 0, 0.4297, 0.25], ["Cl", "4c", 0, 0.3507, 0.25], ["Cl", "4c", 0, 0.5588, 0.25], ["Cl", "4c", 0, 0.7469, 0.25], ["Cl", "4c", 0, 0.955, 0.25]], "relaxed_in": "r²SCAN", "starting_structure": "a guess, made by putting other elements into another crystal's structure, with its cell estimated from like compounds, by learned potentials and a fit to DFT's volumes"}, "ground_state": {"method": "r²SCAN", "program": "dft", "energy_above_hull_meV_per_atom": 25, "magnetic_order": "none"}, "notes_on_the_results": {"notes": ["By Löwdin's projections, Cl1's p orbital along the axis of Vzz holds 1.91 electrons, and the two across it 1.95 each on average; Cl2's p orbital along the axis of Vzz holds 1.91 electrons, and the two across it 1.94 each on average; Cl3's p orbital along the axis of Vzz holds 1.91 electrons, and the two across it 1.93 each on average. These counts move charge from anions to cations, so they compare only between sites with like neighbours, and to about 0.03 electron. In our tests an imbalance of under 0.2 electron followed the gradient poorly.", "Where the asymmetry is near 1, Vzz's sign and axis say little."]}, "run_times": {"this_property": ["r²SCAN single point with electric field gradients (16 atoms, 120 k-points): 30 s on 4 vCPUs (Intel Xeon).", "r²SCAN single point (16 atoms, 120 k-points): 26 s on 4 vCPUs (Intel Xeon).", "Together these used 3.7 vCPU-minutes."]}}